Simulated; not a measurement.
{"capacitor": "A film of polar (Pca2₁) Hf₀.₅Zr₀.₅O₂ (111), 6 cation planes thick, at the polar bulk's lattice, between Ru(0001) electrodes, with Zn in place of all the outermost cations and 1 O removed for each outermost cation at the top face", "model": "It's a periodic stack at 0 K, which starts as one domain with abrupt, coherent interfaces, though the search may move their outermost anions. One slab of the electrode joins the film's top to the next image's bottom, which shorts the capacitor. The cell's area is 45.3 Å², each plane has 4 of the film's cations, and the electrodes are strained onto it. The alloy is one ordered arrangement, with the same composition in every layer, so its gap can differ from a random alloy's. Unless a change is named, the film starts stoichiometric, with each face ending in a whole plane of O, one for each outermost cation. Its polar axis is at about 55° to its normal. Polarisation is counted from the cubic fluorite's, with every O kept between its two planes of cations.", "method": "Plane-wave PAW DFT in VASP 6.6.1 at 520 eV, with 4 irreducible k-points, Gaussian smearing of 0.15 eV and no spin. For each face the learned potential PET-MAD proposed structures, from a basin-hopping search of the registry and the outermost atoms' places, at one orientation of the electrode. Where it found several low ones, they were ranked by three DFT steps each, in a film of 4 cation planes whose middle was held as in the bulk. The whole stack's atoms and its third cell vector were then relaxed in r²SCAN+rVV10, with PET-MAD proposing the steps. Every other method is a single point on that structure. A barrier is the distance from the Fermi level to the film's band edge, extrapolated to its outermost cations along the straight line of the electrostatic potential at its middle's atoms, whose slope is the field. In a polar (001) fluorite that line is fitted with a tail from each face, which falls to 31% a plane, so its field is the one that the middle would have without the faces' distortions. r²SCAN+rVV10's edges are those of a crystal that repeats the film's middle, on a Γ-centred mesh and without spin–orbit coupling. Each other method's edges are those, moved by its difference from r²SCAN+rVV10 in the bulk. r²SCAN+rVV10, PBEsol, LDA and RPBE, whose gaps are too small, are each self-consistent in the whole stack. The values with HSE06's edges keep r²SCAN+rVV10's potential and Fermi level in the stack. The polarisation is the Berry phase of the crystal that repeats the middle, and the displacement field adds the electrons' response to the film's field, by PBEsol's optical permittivity. A layer's offset is null where it lacks a fifth or more of the bulk's anions. A contact is a pair within 1.2 times the sum of its covalent radii, and isn't a bond where anions lie between two metals.", "known_errors": "These ideal interfaces miss our marks against measured ones, which are rough, oxidised and full of defects. Our 52 barriers with HSE06's edges are a mean of 0.6 eV (28%) off, counting three that we couldn't calculate as wholly wrong, and their changes between electrodes 0.47 eV (94%), with 71% of signs right. In GaN the Fermi level always came out too near the valence band, by up to 1.2 eV. In our own tests, HSE06 in the whole stack differed from its edges alone by a mean of 0.15 eV, and by up to 0.7 (25%). An electrode twice as thick moved two stacks' barriers by up to 0.07 eV (3%), and Quantum ESPRESSO matched VASP's PBEsol barriers to a mean of 0.01 eV (under 1%). The barriers' changes on switching also miss our mark. Eight are a mean of 0.7 eV (130%) from measured ones, which is worse than guessing no change. SrRuO₃'s screening length on BaTiO₃ is 2.1 and 3.4 times two measured ones. An electrode twice as thick moved two stacks' changes by 0.05 eV (14 and 10%). The four built-in voltages that we checked against measurements were a mean of 1.3 V (about 190%) off, and two had the wrong sign. These energies have no measured values to be checked against. Faces of nearly the same energy can have very different barriers, and the search can miss a lower one. Between HfO₂, Hf₀.₅Zr₀.₅O₂ and ZrO₂ on one electrode, beyond the usual shift between those films, 30% of the barriers differed by over 0.25 eV (14% of their mean), and the worst by 2.5 eV, which can reverse the change on switching. So such a difference may come from the face that was found, and not from the film or electrode.", "numerical_checks": {"polarised_upwards": "The relaxation took 5 DFT points, and left a largest force of 0.025 eV/Å. A single point with spin ended with no moment over 0.05 µB. A finer k-mesh moves PBEsol's barriers by up to 0.001 eV (0.0% of its gap), and the voltage across the film from 0.705 to 0.706 V (by 0%).", "polarised_downwards": "The relaxation took 7 DFT points, and left a largest force of 0.029 eV/Å. A single point with spin ended with no moment over 0.05 µB. A finer k-mesh moves PBEsol's barriers by up to 0.005 eV (0.1% of its gap), and the voltage across the film from 0.907 to 0.906 V (by 0%)."}, "the_film's_bulk": {"lattice": "stress-free", "atoms_in_its_cell": 12, "that_cell's_r²SCAN+rVV10_edges_A": [5.245, 5.035, 5.057], "angles_deg": [90.0, 90.0, 90.0], "gaps_eV": {"r²SCAN+rVV10": 4.59, "PBEsol": 4.03, "LDA": 3.97, "RPBE": 4.14, "TASK": 5.33, "HSE06": 5.75}, "the_polar_phase's_r²SCAN+rVV10_polarisation_across_the_film_uC_per_cm2": 31.9, "its_PBEsol_optical_permittivity": 5.31}, "the_electrodes": {"crystal": "hcp Ru", "face": "Ru(0001)", "r²SCAN+rVV10_bulk_a_b_c_A": [2.699, 2.699, 4.255], "principal_strains_to_fit_the_film_percent": [2.6, -0.1], "atomic_planes": 6, "atoms_in_its_first_plane": {"Ru": 7}}, "on_switching": {"about": "Each polarity has its own lowest interfaces, so these include any change in their bonding or registry, which a real electrode may not follow. The effective screening length is ε₀ times the barrier's change over the displacement field's, and is negative where that bonding outweighs the imperfect screening.", "the_bottom_electrode": {"electron_barrier_with_the_polarisation_pointing_away_less_towards_it_eV": {"r²SCAN+rVV10": -0.13, "PBEsol": -0.1, "LDA": -0.1, "RPBE": -0.11, "the_methods_agree_in_sign": "yes", "PBEsol_on_a_finer_k-mesh": -0.1}, "r²SCAN+rVV10_effective_screening_length_A": -0.018}, "the_top_electrode": {"electron_barrier_with_the_polarisation_pointing_away_less_towards_it_eV": {"r²SCAN+rVV10": 0.35, "PBEsol": 0.3, "LDA": 0.31, "RPBE": 0.31, "the_methods_agree_in_sign": "yes", "PBEsol_on_a_finer_k-mesh": 0.3}, "r²SCAN+rVV10_effective_screening_length_A": 0.05}, "built-in_voltage_as_the_top's_electron_barrier_less_the_bottom's_interpolated_to_no_displacement_field_V": {"r²SCAN+rVV10": 0.91, "PBEsol": 0.85, "LDA": 0.84, "RPBE": 0.86, "the_methods_agree_in_sign": "yes"}, "mean_of_the_two_electron_barriers_upwards_less_downwards_eV": {"r²SCAN+rVV10": -0.24, "PBEsol": -0.2, "LDA": -0.2, "RPBE": -0.21, "the_methods_agree_in_sign": "yes"}, "energy_polarised_upwards_less_downwards_J_per_m2": {"r²SCAN+rVV10": -0.4, "PBEsol": -0.38, "LDA": -0.39, "RPBE": -0.32, "the_methods_agree_in_sign": "yes", "PBEsol_on_a_finer_k-mesh": -0.37}, "r²SCAN+rVV10_voltage_on_the_top_electrode_that_would_make_both_equally_stable_to_first_order_V": 0.64}, "what_the_change_does": {"about": "These are against the same capacitor with no change. The changed face was searched afresh, so they include any change in its reconstruction or registry, which can outweigh a small change's own effect.", "without_the_change": "It stays polar, with 109% of the bulk's polarisation across its middle.", "polarised_upwards": {"outcome": "It stays polar, with 128% of the bulk's polarisation across its middle.", "shift_of_the_top's_electron_barrier_eV": {"r²SCAN+rVV10": 0.58, "PBEsol": 0.55, "LDA": 0.56, "RPBE": 0.57, "the_methods_agree_in_sign": "yes"}}, "polarised_downwards": {"outcome": "It stays polar, with 68% of the bulk's polarisation across its middle.", "shift_of_the_top's_electron_barrier_eV": {"r²SCAN+rVV10": 1.14, "PBEsol": 1.04, "LDA": 1.04, "RPBE": 1.06, "the_methods_agree_in_sign": "yes"}}}, "polarised_upwards": {"outcome": "It stays polar, with 128% of the bulk's polarisation across its middle.", "between_the_outermost_cation_planes_A": 14.44, "barriers_at_the_bottom_and_top_eV": {"HSE06's edges on r²SCAN+rVV10's line-up": {"for_electrons": [2.27, 3.03], "for_holes": [3.46, 2.71]}, "r²SCAN+rVV10": {"for_electrons": [1.85, 2.61], "for_holes": [2.73, 1.97]}, "PBEsol": {"for_electrons": [1.59, 2.3], "for_holes": [2.42, 1.72]}, "LDA": {"for_electrons": [1.54, 2.24], "for_holes": [2.42, 1.72]}, "RPBE": {"for_electrons": [1.66, 2.38], "for_holes": [2.47, 1.75]}, "PBEsol_on_a_finer_k-mesh": {"for_electrons": [1.59, 2.3], "for_holes": [2.42, 1.71]}}, "upward_field_in_the_film_MV_per_cm": {"r²SCAN+rVV10": 5.2, "PBEsol": 4.9, "LDA": 4.9, "RPBE": 5.0}, "r²SCAN+rVV10_in_the_middle": {"upward_polarisation_of_its_structure_at_no_field_uC_per_cm2": 40.8, "upward_displacement_field_uC_per_cm2": 43.2, "strain_across_the_film_percent": 0.0}, "r²SCAN+rVV10_cation_planes_from_the_bottom": {"height_A": [0.0, 2.96, 5.91, 8.86, 11.8, 14.44], "cations'_offset_above_their_layer's_anions_A": [0.19, 0.21, 0.21, 0.21, 0.2, null], "that_offset_in_the_bulk_A": [0.17, 0.17, 0.17, 0.17, 0.17, 0.17], "states_at_the_Fermi_level_per_eV_and_cation": [0.085, 0.0048, 0.00023, 0.00057, 0.01, 0.088], "cations'_mean_Bader_charge_e": [2.58, 2.67, 2.68, 2.68, 2.66, 0.9]}, "r²SCAN+rVV10_interfaces": {"bottom": {"outermost_cations_to_the_electrode's_first_plane_A": 2.9, "that_plane's_buckling_A": 0.16, "outermost_non-metals'_heights_beyond_those_cations_A": {"O": [0.75, 0.84, 0.86, 1.0]}, "contacts_from_the_film_to_the_electrode": [{"pair": "O–Ru", "per_nm2": 11.0, "shortest_and_mean_A": [1.97, 2.18]}, {"pair": "Hf–Ru", "per_nm2": 15.5, "shortest_and_mean_A": [2.99, 3.43]}, {"pair": "Zr–Ru", "per_nm2": 15.5, "shortest_and_mean_A": [3.0, 3.4]}], "Bader_charge_of_the_electrode's_nearer_half_e_per_nm2": 1.52, "outermost_non-metals'_mean_Bader_charges_e": {"O": -1.24}, "search": "Of 192 structures relaxed on PET-MAD, no other was distinct and low enough to try in DFT."}, "top": {"outermost_cations_to_the_electrode's_first_plane_A": 2.23, "that_plane's_buckling_A": 0.14, "contacts_from_the_film_to_the_electrode": [{"pair": "O–Ru", "per_nm2": 6.6, "shortest_and_mean_A": [2.04, 2.05]}, {"pair": "Zn–Ru", "per_nm2": 26.5, "shortest_and_mean_A": [2.49, 2.76]}], "the_film_is_reconstructed_here": "Its atoms under the outermost cations lie up to 1.3 Å from the bulk's sites.", "Bader_charge_of_the_electrode's_nearer_half_e_per_nm2": 0.77, "search": "PET-MAD relaxed 192 structures, and DFT tried 2. In J/m² over the chosen one they had 0.00, 0.15 in r²SCAN+rVV10, roughly, and 0.00, 0.11 on PET-MAD."}}, "r²SCAN+rVV10_structure": {"formula": "O44Hf10Zr10Zn4Ru42", "cell_A": [[-3.486, 6.227, 0.0], [-7.27, 0.0, 0.0], [2.377, -1.733, 30.007]], "only_these_atoms_are_printed": "those from 0.7 Å inside the outermost cations' planes to 3.7 Å outside", "atoms_x_y_z_A": "Ru -7.86 4.67 -2.96; Ru -5.83 2.91 -2.96; Ru -6.34 0.33 -2.93; Ru -3.82 1.12 -2.93; Ru -1.19 1.97 -2.90; Ru -3.27 3.81 -2.84; Ru -5.33 5.55 -2.81; O -7.80 4.47 -1.00; O -1.05 1.64 -0.86; O -5.60 1.08 -0.84; O -3.27 4.20 -0.75; O -5.44 5.35 -0.46; Hf -3.51 6.21 -0.12; Zr -5.16 3.21 -0.05; Zr -7.32 6.21 -0.02; Hf -8.93 3.24 0.19; O -3.48 2.01 0.50; O -6.66 2.17 13.89; Zn -2.81 4.29 14.39; Zn -7.05 4.31 14.40; Zn -4.84 1.59 14.44; Zn -1.26 1.89 14.52; O -4.93 5.63 15.36; Ru -8.62 3.59 16.57; Ru -3.37 5.36 16.65; Ru -6.51 1.86 16.67; Ru -5.98 4.46 16.68; Ru -4.60 0.03 16.68; Ru -1.97 0.89 16.69; Ru -3.95 2.62 16.71"}}, "polarised_downwards": {"outcome": "It stays polar, with 68% of the bulk's polarisation across its middle.", "between_the_outermost_cation_planes_A": 14.47, "barriers_at_the_bottom_and_top_eV": {"HSE06's edges on r²SCAN+rVV10's line-up": {"for_electrons": [2.4, 3.38], "for_holes": [3.33, 2.35]}, "r²SCAN+rVV10": {"for_electrons": [1.98, 2.95], "for_holes": [2.6, 1.62]}, "PBEsol": {"for_electrons": [1.69, 2.6], "for_holes": [2.31, 1.41]}, "LDA": {"for_electrons": [1.64, 2.55], "for_holes": [2.31, 1.41]}, "RPBE": {"for_electrons": [1.76, 2.68], "for_holes": [2.35, 1.44]}, "PBEsol_on_a_finer_k-mesh": {"for_electrons": [1.7, 2.6], "for_holes": [2.31, 1.4]}}, "upward_field_in_the_film_MV_per_cm": {"r²SCAN+rVV10": 6.8, "PBEsol": 6.3, "LDA": 6.2, "RPBE": 6.3}, "r²SCAN+rVV10_in_the_middle": {"upward_polarisation_of_its_structure_at_no_field_uC_per_cm2": -21.8, "upward_displacement_field_uC_per_cm2": -18.6, "strain_across_the_film_percent": 0.2}, "r²SCAN+rVV10_cation_planes_from_the_bottom": {"height_A": [0.0, 2.94, 5.89, 8.85, 11.81, 14.47], "cations'_offset_above_their_layer's_anions_A": [-0.17, -0.13, -0.13, -0.13, -0.12, null], "that_offset_in_the_bulk_A": [-0.17, -0.17, -0.17, -0.17, -0.17, -0.17], "states_at_the_Fermi_level_per_eV_and_cation": [0.12, 0.0056, 0.00031, 0.00045, 0.0091, 0.096], "nearest_phase_of_each_layer": ["polar downwards, but distorted", "polar downwards", "polar downwards", "polar downwards", "polar downwards", null], "cations'_mean_Bader_charge_e": [2.55, 2.68, 2.68, 2.68, 2.67, 1.1]}, "r²SCAN+rVV10_interfaces": {"bottom": {"outermost_cations_to_the_electrode's_first_plane_A": 2.85, "that_plane's_buckling_A": 0.17, "outermost_non-metals'_heights_beyond_those_cations_A": {"O": [-0.16, 0.69, 0.8, 0.83]}, "contacts_from_the_film_to_the_electrode": [{"pair": "O–Ru", "per_nm2": 6.6, "shortest_and_mean_A": [2.05, 2.09]}, {"pair": "Zr–Ru", "per_nm2": 17.7, "shortest_and_mean_A": [3.0, 3.44]}, {"pair": "Hf–Ru", "per_nm2": 13.3, "shortest_and_mean_A": [3.01, 3.33]}], "Bader_charge_of_the_electrode's_nearer_half_e_per_nm2": -0.46, "outermost_non-metals'_mean_Bader_charges_e": {"O": -1.28}, "search": "PET-MAD relaxed 192 structures, and DFT tried 4. In J/m² over the chosen one they had 0.00, 0.05, 0.06, 0.30 in r²SCAN+rVV10, roughly, and 0.00, 0.02, 0.09, 0.31 on PET-MAD."}, "top": {"outermost_cations_to_the_electrode's_first_plane_A": 2.37, "that_plane's_buckling_A": 0.12, "contacts_from_the_film_to_the_electrode": [{"pair": "O–Ru", "per_nm2": 8.8, "shortest_and_mean_A": [2.05, 2.09]}, {"pair": "Zn–Ru", "per_nm2": 22.1, "shortest_and_mean_A": [2.57, 2.83]}], "the_film_is_reconstructed_here": "Its atoms under the outermost cations lie up to 0.7 Å from the bulk's sites.", "Bader_charge_of_the_electrode's_nearer_half_e_per_nm2": 1.39, "search": "PET-MAD relaxed 192 structures, and DFT tried 2. In J/m² over the chosen one they had 0.00, 0.28 in r²SCAN+rVV10, roughly, and 0.00, 0.30 on PET-MAD."}}, "r²SCAN+rVV10_structure": {"formula": "Zn4O44Hf10Zr10Ru42", "cell_A": [[-3.486, 6.227, 0.0], [-7.27, 0.0, 0.0], [3.57, 1.274, 30.139]], "only_these_atoms_are_printed": "those from 0.7 Å inside the outermost cations' planes to 3.7 Å outside", "atoms_x_y_z_A": "Ru -8.23 2.30 -2.92; Ru -6.14 0.54 -2.89; Ru -2.94 4.05 -2.87; Ru -5.56 3.14 -2.86; Ru -3.50 1.45 -2.86; Ru -7.67 4.98 -2.83; Ru -4.88 5.95 -2.75; O -5.77 2.96 -0.83; O -7.85 4.74 -0.80; O -4.26 6.21 -0.69; Hf -5.93 4.99 -0.09; Zr -9.74 5.06 -0.06; Zr -7.57 2.08 0.00; Hf -4.09 2.10 0.15; O -2.19 2.85 0.16; O -5.78 0.85 0.55; O -1.92 0.96 13.98; O -3.76 3.77 13.99; Zn -7.05 6.19 14.42; Zn -1.88 2.98 14.45; Zn -5.61 3.33 14.45; Zn -3.91 5.91 14.56; O -7.45 4.27 14.61; O -5.13 0.90 15.56; Ru -7.68 4.15 16.78; Ru -9.79 5.96 16.79; Ru -1.11 1.53 16.84; Ru -5.65 2.43 16.85; Ru -3.04 3.36 16.85; Ru -5.08 5.10 16.87; Ru -3.61 0.65 16.90"}}, "run_times": ["r²SCAN+rVV10 relaxation of the film's bulk crystal in VASP (12 atoms): 830 s on 32 vCPUs (AMD EPYC).", "r²SCAN+rVV10, PBEsol, LDA, RPBE, TASK band edges of the film's bulk crystal in VASP (12 atoms): 117 s on 32 vCPUs (AMD EPYC).", "HSE06 band edges of the film's bulk crystal in VASP (12 atoms): 3,415 s on 32 vCPUs (AMD EPYC).", "r²SCAN+rVV10 Berry phases and PBEsol optical permittivity of the film's bulk crystal in VASP (12 atoms): 938 s on 32 vCPUs (AMD EPYC).", "r²SCAN+rVV10 relaxation of an electrode's bulk crystal in VASP (2 atoms): 217 s on 16 vCPUs (AMD EPYC).", "search for an interface's structure with the learned potential PET-MAD, 4 runs (74 to 78 atoms): 348 to 415 s each on 32 vCPUs (AMD EPYC).", "first relaxation of a capacitor with the learned potential PET-MAD, 11 runs (86 to 114 atoms): 9 to 27 s each on 8 vCPUs (AMD EPYC, Intel Xeon).", "r²SCAN+rVV10 relaxation of a capacitor in VASP, with steps from PET-MAD, 11 runs (86 to 114 atoms): 1,007 to 5,334 s each on 32 vCPUs (AMD EPYC, Intel Xeon).", "r²SCAN+rVV10 single point of a capacitor in VASP, with Bader charges by critic2, 3 runs (110 to 114 atoms): 701 to 1,543 s each on 32 vCPUs (AMD EPYC, Intel Xeon).", "PBEsol, LDA, RPBE single points of a capacitor in VASP, 3 runs (110 to 114 atoms): 815 to 1,288 s each on 32 vCPUs (AMD EPYC, Intel Xeon).", "PBEsol single point of a capacitor in VASP, 3 runs (110 to 114 atoms): 1,124 to 1,480 s each on 32 vCPUs (AMD EPYC, Intel Xeon).", "r²SCAN+rVV10 single point of a capacitor with spin in VASP, 3 runs (110 to 114 atoms): 1,820 to 2,717 s each on 32 vCPUs (AMD EPYC, Intel Xeon).", "single points of a capacitor in VASP, with no result, 2 runs: 1,743 to 2,240 s each on 32 vCPUs (AMD EPYC, Intel Xeon).", "r²SCAN+rVV10 band edges and Berry phase of a crystal that repeats the film's middle in VASP, 3 runs (12 atoms): 69 to 82 s each on 32 vCPUs (AMD EPYC, Intel Xeon).", "TASK single point of a capacitor in VASP (114 atoms): 727 s on 32 vCPUs (Intel Xeon)."]}